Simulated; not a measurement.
{"formula": "Fe4(PO4)3", "space_group": "Cc", "property": "Bader charges", "method": {"name": "r²SCAN+U (U = 2.5 eV on Fe), with Bader's analysis of the density", "program": "our DFT code", "known_error": "In our tests on over 100 crystals, our DFT code's and VASP's mean charges of an element differed by 0.01 e in the median, and by about 0.3 e at most, in perchlorates, where our DFT code's match a calculation with all the electrons."}, "notes": ["Sites are numbered by element in the order of the structure's list, and are given only where an element's atoms differ by 0.05 e or more.", "A Bader charge is not an oxidation state: in a salt it's usually smaller, and in an alloy it also counts how the atoms share the space.", "Our own script averages the atoms' charges, and gives any maximum of the density on a bond between two like atoms of a non-metal or metalloid to those atoms.", "The remaining notes are on the crystal's structure and ground state.", "In our tests on oxides, the gap in r²SCAN with a U missed measured ones by 0.5 eV on average, and was about as often too wide as too narrow.", "r²SCAN+U can choose the wrong magnetic order, or give one to a crystal that really has none."], "structure": {"cell": {"a": 12.088, "b": 12.665, "c": 6.497, "beta": 115.03}, "sites": [["Fe", "4a", 0, 0.0037, 0], ["Fe", "4a", 0.0038, 0.2553, 0.0102], ["Fe", "4a", 0.2171, 0.3543, 0.8828], ["Fe", "4a", 0.2919, 0.154, 0.6472], ["P", "4a", 0.0076, 0.2101, 0.513], ["P", "4a", 0.2447, 0.3811, 0.3954], ["P", "4a", 0.2676, 0.1078, 0.135], ["O", "4a", 0.0491, 0.2756, 0.7284], ["O", "4a", 0.1074, 0.1303, 0.5141], ["O", "4a", 0.1293, 0.1074, 0.0755], ["O", "4a", 0.1655, 0.3357, 0.1585], ["O", "4a", 0.21, 0.4916, 0.4278], ["O", "4a", 0.2341, 0.3072, 0.5765], ["O", "4a", 0.2877, 0.1741, 0.9546], ["O", "4a", 0.3143, 0.0045, 0.6451], ["O", "4a", 0.3351, 0.161, 0.3703], ["O", "4a", 0.3821, 0.3792, 0.4329], ["O", "4a", 0.409, 0.3716, 1.0014], ["O", "4a", 0.4642, 0.2193, 0.8009]], "relaxed_in": "r²SCAN+U (U = 2.5 eV on Fe)", "starting_structure": "a calculated one from the Materials Project"}, "values": {"mean_charges_e": {"Fe": 1.65, "P": 3.88, "O": -1.52}, "charges_of_unlike_sites_e": {"Fe1": 1.44, "Fe2": 1.56, "Fe3": 1.57, "Fe4": 2.03, "O1": -1.54, "O2": -1.5, "O3": -1.53, "O4": -1.54, "O5": -1.54, "O6": -1.52, "O7": -1.52, "O8": -1.49, "O9": -1.51, "O10": -1.53, "O11": -1.52, "O12": -1.51}, "mean_basin_volumes_Å3": {"Fe": 10.3, "P": 2.7, "O": 14.1}}, "ground_state": {"method": "r²SCAN+U", "program": "our DFT code", "energy_above_hull_meV_per_atom": 16, "magnetic_order": "antiferromagnetic"}, "notes_on_the_results": {"notes": ["The basins leave out 3% of the cell, where the density is under 0.001 electrons per bohr³."]}, "run_times": {"this_property": ["Our DFT code, r²SCAN+U single point with Bader charges (76 atoms, 48 k-points, spin-polarised): 22 min on 16 vCPUs (AMD EPYC)."]}}